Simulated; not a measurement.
{"material": "TiN on β-Ga₂O₃(001)", "family": "contacts to zinc oxide and gallium oxide", "design": {"semiconductor": "beta-Ga2O3", "face": "(001)", "contact": "TiN"}, "name": "TiN on β-Ga₂O₃(001)", "semiconductor": "beta-Ga2O3", "semiconductor_face": "(001)", "contact": "TiN", "contact_structure": "rock salt", "contact_space_group": "Fm-3m", "spin": "none, so any magnetic order is left out", "terminating_element": null, "segregated_element": null, "method": "Periodic cells of alternating semiconductor and contact, each with two interfaces and its own orientation of the contact, which takes the strain. The learned potential PET-MAD chose each cell's endings and arrangement. The DFT code then relaxed all but the semiconductor's middle in r²SCAN (PAW, 480 eV). A barrier joins r²SCAN's Fermi level to the bulk's HSE06 band edges through the electrostatic potential in that middle. It and the interface energy are means of the cell's two interfaces. The interface energy is against the bulk semiconductor and the strained contact, whose strain energy is the learned potential's, at the chemical potentials given, which are in the middle of any range that is left free, and against the pure element for any added atoms. That with no reservoir has each cell at the potentials that favour it least, of those that the two crystals allow. A relaxation has settled once its forces are under 0.12 eV/Å and the next step promises under 0.03 eV, or once they are under 0.35 eV/Å and two steps have gained under 0.03 eV.", "check_against_measurements": {"summary": "This method failed its comparison with measurements on such contacts. Against published electron barriers of 28 contacts on ZnO and β-Ga₂O₃, it was 0.57 eV off (root mean square), and 0.28 eV too low on average. The difference between two contacts was 0.75 eV off, which is worse than the 0.25 eV of predicting none, as it makes barriers vary with the metal far more than measured ones do. Compounds and interface energies are unchecked. That comparison came before the search was made to favour stoichiometric faces, and a rerun of most of its cases was still worse than predicting none. The calculated gaps of ZnO and β-Ga₂O₃ are only 2.50 and 4.19 eV, against a measured 3.35 (as quoted in Allen's thesis, University of Canterbury, 2008) and 4.88 (as quoted by Mock et al., Physical Review B 96, 245205, 2017), so hole barriers are probably too low. So these values are this method's, and aren't known to be a real contact's.", "properties": {}}, "notes": ["every interface is clean and at 0 K; the search lets the outer 3 to 4 Å of each crystal mix, which for a reactive metal can take up most or all of the contact, as that may be only 11 Å thick", "the search is short and can miss the lowest arrangement, and the barriers have no image lowering or band bending", "the k-mesh is shifted to leave out the zone's centre, so states at a band's very edge aren't sampled; a negative barrier means that the Fermi level lies in the band, and its size is rough", "in choosing the cells, any more or less O than a stoichiometric face has was priced at whichever end of the semiconductor's range of chemical potentials favours it least"], "caution": "Some of these results are doubtful; see the notes after them.", "electron_barrier_eV": 0.36, "hole_barrier_eV": 3.82, "hse06_band_gap_eV": 4.19, "interface_energy_J_per_m2": 0.95, "interface_energy_with_no_reservoir_J_per_m2": 1.77, "values_are": "means over the cells", "cells_without_a_result": 0, "barrier_standard_error_eV": 0.19, "barrier_standard_error_is": "from the 0.27 eV by which such a contact's cells usually scatter", "chemical_potentials_against_the_elements_eV": {"Ga": -2.61, "O": -1.74, "Ti": -1.95, "N": -1.95}, "cells": [{"contact_face": "(100)", "contact_strains_percent": [2.4, 1.5], "area_angstrom2": 74.5, "formula": "Ga63N56O96Ti57", "electron_barrier_eV": 0.28, "hole_barrier_eV": 3.91, "interface_energy_J_per_m2": 1.28, "rough_electron_barriers_at_the_semiconductors_upper_and_lower_faces_from_the_field_in_its_middle_eV": [0.02, 0.54], "k_mesh": [4, 2, 1], "largest_force_eV_per_angstrom": 0.073, "relaxation_settled": true, "thickest_mixed_layer_angstrom": 0.0, "contact_atoms": 113, "contact_atoms_over_3.6_angstrom_from_the_semiconductors": 80, "structure_from_the_learned_potential": {"lattice_angstrom": [[-6.077, 0.0, 0.0], [0.0, -12.256, 0.0], [0.849, 5.646, 38.452]], "species": ["N", "N", "N", "N", "N", "N", "Ti", "Ti", "Ti", "Ti", "Ti", "Ti", "N", "N", "Ti", "Ti", "Ti", "Ti", "N", "N", "Ti", "Ti", "N", "N", "N", "N", "N", "N", "Ti", "Ti", "Ti", "Ti", "O", "O", "O", "O", "O", "O", "Ga", "Ga", "Ga", "Ga", "Ga", "Ga", "O", "O", "Ga", "Ga", "O", "O", "O", "O", "O", "O", "O", "O", "Ga", "Ga", "Ga", "Ga", "O", "O", "O", "O", "Ga", "Ga", "Ga", "Ga", "O", "O", "O", "O", "O", "O", "O", "O", "Ga", "Ga", "Ga", "Ga", "O", "O", "O", "O", "Ga", "Ga", "Ga", "Ga", "O", "O", "O", "O", "O", "O", "O", "O", "Ga", "Ga", "Ga", "Ga", "O", "O", "O", "O", "Ga", "Ga", "Ga", "Ga", "O", "O", "O", "O", "O", "O", "O", "O", "Ga", "Ga", "Ga", "Ga", "O", "O", "O", "O", "Ga", "Ga", "Ga", "Ga", "O", "O", "O", "O", "O", "O", "O", "O", "Ga", "Ga", "Ga", "Ga", "O", "O", "O", "O", "Ga", "Ga", "Ga", "Ga", "O", "O", "O", "O", "O", "O", "O", "O", "Ga", "Ga", "Ga", "Ga", "O", "O", "O", "O", "Ga", "Ga", "Ga", "Ga", "O", "O", "O", "O", "O", "O", "O", "O", "Ga", "Ga", "Ga", "Ga", "O", "O", "Ga", "Ga", "Ga", "O", "O", "O", "O", "O", "Ti", "O", "Ti", "Ti", "N", "N", "Ti", "Ti", "N", "N", "N", "N", "Ti", "Ti", "N", "N", "Ti", "Ti", "Ti", "Ti", "Ti", "Ti", "N", "Ti", "Ti", "Ti", "N", "N", "Ti", "N", "N", "N", "N", "N", "N", "N", "N", "N", "N", "N", "N", "N", "Ti", "Ti", "Ti", "Ti", "Ti", "Ti", "Ti", "Ti", "N", "N", "N", "N", "N", "N", "N", "N", "Ti", "Ti", "Ti", "Ti", "Ti", "Ti", "Ti", "Ti", "N", "N", "N", "N", "N", "N", "N", "N", "Ti", "Ti", "Ti", "Ti", "Ti", "Ti", "Ti", "Ti"], "cartesian_positions_angstrom": [[-0.861, -8.998, -14.961], [-3.899, -8.998, -14.96], [-0.843, -2.876, -14.958], [-3.882, -2.876, -14.958], [-0.83, -5.943, -14.96], [-3.869, -5.943, -14.96], [-5.387, -4.422, -15.007], [-2.349, -4.422, -15.007], [-2.359, -7.468, -14.989], [-5.398, -7.468, -14.989], [-2.396, -10.535, -14.955], [-5.434, -10.535, -14.955], [-0.873, -12.067, -14.895], [-3.911, -12.067, -14.895], [-5.422, -1.329, -14.939], [-2.383, -1.329, -14.939], [-0.846, -8.957, -12.897], [-3.884, -8.957, -12.897], [-5.36, -4.422, -12.924], [-2.322, -4.422, -12.924], [-0.817, -2.978, -12.887], [-3.855, -2.978, -12.887], [-5.39, -7.433, -12.915], [-2.352, -7.433, -12.915], [-5.455, -10.528, -12.863], [-2.417, -10.528, -12.862], [-2.39, -1.358, -12.834], [-5.428, -1.358, -12.834], [-3.809, -5.955, -12.81], [-0.771, -5.955, -12.81], [-0.942, -11.991, -12.756], [-3.98, -11.991, -12.756], [-0.796, -2.819, -10.926], [-3.834, -2.819, -10.926], [-0.534, -5.839, -10.788], [-3.572, -5.839, -10.788], [-1.158, -12.301, -10.764], [-4.196, -12.3, -10.764], [-2.285, -1.738, -10.66], [-5.324, -1.738, -10.66], [-1.39, -8.969, -10.292], [-4.428, -8.969, -10.292], [-5.038, -5.934, -9.668], [-2.0, -5.935, -9.668], [-5.933, -9.952, -9.688], [-2.895, -9.952, -9.687], [-3.03, -11.704, -9.261], [-6.068, -11.704, -9.262], [-1.616, -7.63, -8.872], [-4.654, -7.629, -8.872], [-2.775, -1.333, -8.881], [-5.813, -1.333, -8.881], [-3.062, -5.523, -8.172], [-0.022, -5.522, -8.172], [-4.496, -11.618, -7.998], [-1.458, -11.618, -7.998], [-0.047, -7.393, -7.423], [-3.085, -7.393, -7.422], [-1.492, -1.327, -7.396], [-4.53, -1.327, -7.396], [-4.506, -3.237, -7.282], [-1.467, -3.237, -7.282], [-3.057, -9.272, -7.044], [-0.019, -9.272, -7.044], [-2.986, -4.197, -6.857], [-6.024, -4.196, -6.857], [-4.573, -10.232, -6.739], [-1.535, -10.232, -6.739], [-4.585, -7.019, -6.272], [-3.022, -1.003, -6.285], [-1.546, -7.02, -6.272], [0.017, -1.003, -6.285], [-4.562, -10.802, -5.019], [-3.029, -4.607, -5.072], [-1.524, -10.802, -5.018], [0.009, -4.607, -5.072], [-4.557, -7.505, -4.484], [-3.038, -1.377, -4.484], [-1.519, -7.505, -4.484], [0.0, -1.377, -4.484], [-4.557, -2.371, -4.196], [-3.038, -8.498, -4.196], [-1.519, -2.371, -4.196], [0.0, -8.498, -4.196], [-4.557, -4.28, -3.866], [-3.038, -10.408, -3.866], [-1.519, -4.28, -3.866], [0.0, -10.408, -3.866], [-4.557, -6.171, -3.178], [-3.038, -0.043, -3.178], [-1.519, -6.171, -3.178], [0.0, -0.043, -3.178], [-4.557, -10.242, -2.462], [-3.038, -4.115, -2.462], [-1.519, -10.242, -2.462], [0.0, -4.115, -2.462], [-4.557, -12.133, -1.775], [-3.038, -6.005, -1.775], [-1.519, -12.133, -1.775], [0.0, -6.005, -1.775], [-4.557, -1.787, -1.445], [-3.038, -7.915, -1.445], [-1.519, -1.787, -1.445], [0.0, -7.915, -1.445], [-4.557, -8.908, -1.156], [-3.038, -2.78, -1.156], [-1.519, -8.908, -1.156], [0.0, -2.78, -1.156], [-4.557, -5.652, -0.616], [-3.038, -11.78, -0.616], [-1.519, -5.652, -0.616], [0.0, -11.78, -0.616], [-4.557, -9.376, 0.616], [-3.038, -3.248, 0.616], [-1.519, -9.376, 0.616], [0.0, -3.248, 0.616], [-4.557, -6.119, 1.156], [-3.038, -12.247, 1.156], [-1.519, -6.119, 1.156], [0.0, -12.247, 1.156], [-4.557, -0.985, 1.445], [-3.038, -7.113, 1.445], [-1.519, -0.985, 1.445], [0.0, -7.113, 1.445], [-4.557, -2.894, 1.775], [-3.038, -9.022, 1.775], [-1.519, -2.894, 1.775], [0.0, -9.022, 1.775], [-4.557, -4.785, 2.462], [-3.038, -10.913, 2.462], [-1.519, -4.785, 2.462], [0.0, -10.913, 2.462], [-4.557, -8.857, 3.178], [-3.038, -2.729, 3.178], [-1.519, -8.857, 3.178], [0.0, -2.729, 3.178], [-4.557, -10.747, 3.866], [-3.038, -4.619, 3.866], [-1.519, -10.747, 3.866], [0.0, -4.619, 3.866], [-4.557, -0.401, 4.196], [-3.038, -6.529, 4.196], [-1.519, -0.401, 4.196], [0.0, -6.529, 4.196], [-4.557, -7.522, 4.484], [-3.038, -1.394, 4.484], [-1.519, -7.522, 4.484], [0.0, -1.394, 4.484], [-4.557, -4.288, 5.079], [-3.039, -10.336, 5.003], [-1.519, -4.294, 5.086], [0.001, -10.336, 5.003], [-4.557, -7.868, 6.281], [-3.036, -1.894, 6.273], [-1.517, -7.786, 6.334], [-0.004, -1.894, 6.273], [-4.556, -4.834, 6.803], [-1.517, -4.862, 6.805], [-3.048, -10.809, 6.75], [-6.064, -10.808, 6.75], [-1.518, -11.806, 6.962], [-4.556, -11.821, 6.982], [-3.043, -5.65, 7.397], [0.008, -5.651, 7.397], [-4.558, -1.382, 7.35], [-1.52, -1.359, 7.356], [-3.074, -7.632, 7.548], [-6.036, -7.632, 7.552], [-3.017, -9.556, 8.07], [-0.015, -9.558, 8.071], [-4.557, -3.452, 8.182], [-1.52, -3.444, 8.198], [-6.06, -1.281, 8.771], [-3.049, -1.284, 8.771], [-4.553, -7.569, 8.846], [-1.517, -7.629, 8.932], [-0.006, -3.072, 9.237], [-3.032, -3.076, 9.24], [-1.514, -9.614, 9.302], [-4.546, -9.294, 9.608], [-1.513, -11.399, 9.647], [-4.548, -11.182, 9.706], [-3.072, 0.04, 10.332], [-6.027, -12.21, 10.332], [-1.547, -7.413, 10.763], [-2.913, -9.142, 10.818], [-0.101, -9.169, 10.825], [-5.91, -3.666, 10.888], [-3.227, -3.664, 10.891], [-3.066, -6.334, 11.086], [-4.574, -5.206, 11.077], [-0.006, -6.344, 11.087], [-6.063, -9.498, 12.744], [-3.057, -9.496, 12.773], [-1.526, -7.926, 12.916], [-1.527, -1.842, 12.914], [-3.004, -3.314, 12.908], [-0.057, -3.315, 12.911], [-4.561, -10.99, 12.922], [-1.523, -11.003, 12.942], [-4.564, -1.828, 12.961], [-4.569, -4.917, 12.973], [-3.052, -0.317, 12.949], [0.002, -0.314, 12.95], [-4.564, -7.982, 13.033], [-1.529, -4.869, 13.063], [-0.022, -6.45, 13.06], [-3.036, -6.442, 13.062], [-1.524, -11.009, 15.018], [-4.564, -11.012, 15.027], [-4.565, -1.801, 15.045], [-1.528, -1.813, 15.045], [-3.036, -9.491, 15.003], [-1.526, -7.959, 15.074], [-4.566, -4.888, 15.079], [-4.566, -7.998, 15.081], [-0.004, -3.346, 15.022], [-3.048, -3.347, 15.023], [-1.527, -4.872, 15.095], [-0.011, -9.492, 15.008], [-3.043, -0.284, 15.029], [-0.007, -0.284, 15.03], [-0.008, -6.43, 15.102], [-3.044, -6.429, 15.102], [-1.524, -7.963, 17.182], [-1.525, -4.884, 17.198], [-1.524, -1.821, 17.162], [-1.524, -11.013, 17.15], [-4.563, -7.961, 17.192], [-4.564, -4.885, 17.182], [-4.562, -1.823, 17.161], [-4.562, -11.012, 17.153], [-3.043, -6.426, 17.173], [-3.046, -3.346, 17.149], [-3.044, -0.289, 17.132], [-3.041, -9.486, 17.15], [-0.01, -6.427, 17.173], [-0.007, -3.346, 17.148], [-0.006, -0.288, 17.131], [-0.01, -9.486, 17.155], [-0.006, -6.421, 19.295], [-0.004, -3.355, 19.268], [-0.002, -0.291, 19.253], [-0.004, -9.483, 19.268], [-3.044, -6.422, 19.295], [-3.044, -3.355, 19.269], [-3.04, -0.29, 19.252], [-3.041, -9.483, 19.267], [-1.527, -4.888, 19.287], [-1.524, -1.822, 19.262], [-1.522, -11.01, 19.262], [-1.525, -7.953, 19.286], [-4.565, -4.888, 19.284], [-4.562, -1.822, 19.261], [-4.561, -11.01, 19.262], [-4.564, -7.953, 19.288], [-4.567, -4.891, 21.381], [-4.558, -1.821, 21.355], [-4.555, -11.014, 21.348], [-4.564, -7.948, 21.396], [-1.529, -4.891, 21.383], [-1.52, -1.821, 21.355], [-1.517, -11.014, 21.348], [-1.526, -7.948, 21.395], [-0.008, -3.36, 21.391], [0.002, -0.286, 21.374], [-0.002, -9.479, 21.391], [-0.014, -6.418, 21.418], [-3.047, -3.36, 21.391], [-3.036, -0.286, 21.374], [-3.04, -9.479, 21.391], [-3.052, -6.418, 21.418]]}, "structure_relaxed_in_r2scan": {"lattice_angstrom": [[-6.077, 0.0, 0.0], [0.0, -12.256, 0.0], [0.901, 5.648, 38.353]], "species": ["N", "N", "N", "N", "N", "N", "Ti", "Ti", "Ti", "Ti", "Ti", "Ti", "N", "N", "Ti", "Ti", "Ti", "Ti", "N", "N", "Ti", "Ti", "N", "N", "N", "N", "N", "N", "Ti", "Ti", "Ti", "Ti", "O", "O", "O", "O", "O", "O", "Ga", "Ga", "Ga", "Ga", "Ga", "Ga", "O", "O", "Ga", "Ga", "O", "O", "O", "O", "O", "O", "O", "O", "Ga", "Ga", "Ga", "Ga", "O", "O", "O", "O", "Ga", "Ga", "Ga", "Ga", "O", "O", "O", "O", "O", "O", "O", "O", "Ga", "Ga", "Ga", "Ga", "O", "O", "O", "O", "Ga", "Ga", "Ga", "Ga", "O", "O", "O", "O", "O", "O", "O", "O", "Ga", "Ga", "Ga", "Ga", "O", "O", "O", "O", "Ga", "Ga", "Ga", "Ga", "O", "O", "O", "O", "O", "O", "O", "O", "Ga", "Ga", "Ga", "Ga", "O", "O", "O", "O", "Ga", "Ga", "Ga", "Ga", "O", "O", "O", "O", "O", "O", "O", "O", "Ga", "Ga", "Ga", "Ga", "O", "O", "O", "O", "Ga", "Ga", "Ga", "Ga", "O", "O", "O", "O", "O", "O", "O", "O", "Ga", "Ga", "Ga", "Ga", "O", "O", "O", "O", "Ga", "Ga", "Ga", "Ga", "O", "O", "O", "O", "O", "O", "O", "O", "Ga", "Ga", "Ga", "Ga", "O", "O", "Ga", "Ga", "Ga", "O", "O", "O", "O", "O", "Ti", "O", "Ti", "Ti", "N", "N", "Ti", "Ti", "N", "N", "N", "N", "Ti", "Ti", "N", "N", "Ti", "Ti", "Ti", "Ti", "Ti", "Ti", "N", "Ti", "Ti", "Ti", "N", "N", "Ti", "N", "N", "N", "N", "N", "N", "N", "N", "N", "N", "N", "N", "N", "Ti", "Ti", "Ti", "Ti", "Ti", "Ti", "Ti", "Ti", "N", "N", "N", "N", "N", "N", "N", "N", "Ti", "Ti", "Ti", "Ti", "Ti", "Ti", "Ti", "Ti", "N", "N", "N", "N", "N", "N", "N", "N", "Ti", "Ti", "Ti", "Ti", "Ti", "Ti", "Ti", "Ti"], "cartesian_positions_angstrom": [[-0.916, -8.989, -14.922], [-3.953, -8.987, -14.922], [-0.894, -2.879, -14.905], [-3.932, -2.88, -14.904], [-0.878, -5.942, -14.91], [-3.915, -5.943, -14.91], [-5.432, -4.426, -14.977], [-2.393, -4.419, -14.975], [-2.4, -7.439, -14.967], [-5.44, -7.454, -14.955], [-2.455, -10.545, -14.907], [-5.496, -10.558, -14.928], [-0.933, -12.061, -14.844], [-3.973, -12.06, -14.842], [-5.48, -1.322, -14.862], [-2.441, -1.315, -14.875], [-0.915, -8.938, -12.87], [-3.949, -8.939, -12.872], [-5.408, -4.419, -12.897], [-2.369, -4.42, -12.903], [-0.863, -3.021, -12.856], [-3.902, -3.018, -12.856], [-5.444, -7.435, -12.893], [-2.407, -7.442, -12.894], [-5.521, -10.523, -12.83], [-2.485, -10.527, -12.824], [-2.44, -1.359, -12.801], [-5.478, -1.36, -12.806], [-3.855, -5.959, -12.787], [-0.812, -5.958, -12.783], [-1.03, -11.956, -12.735], [-4.063, -11.953, -12.731], [-0.828, -2.826, -10.882], [-3.867, -2.826, -10.882], [-0.579, -5.818, -10.752], [-3.616, -5.82, -10.754], [-1.3, -12.277, -10.686], [-4.338, -12.279, -10.689], [-2.32, -1.763, -10.637], [-5.359, -1.765, -10.634], [-1.428, -8.977, -10.276], [-4.466, -8.977, -10.276], [-5.092, -5.943, -9.665], [-2.054, -5.942, -9.665], [-5.97, -9.941, -9.657], [-2.932, -9.941, -9.656], [-3.001, -11.713, -9.3], [-6.041, -11.713, -9.299], [-1.641, -7.614, -8.835], [-4.682, -7.616, -8.834], [-2.815, -1.343, -8.837], [-5.85, -1.342, -8.835], [-3.048, -5.51, -8.131], [-0.01, -5.512, -8.131], [-4.48, -11.617, -7.99], [-1.441, -11.616, -7.988], [-0.056, -7.381, -7.413], [-3.094, -7.381, -7.414], [-1.468, -1.301, -7.407], [-4.505, -1.301, -7.405], [-4.496, -3.21, -7.224], [-1.458, -3.21, -7.224], [-3.062, -9.259, -6.997], [-0.023, -9.26, -6.997], [-2.977, -4.177, -6.85], [-6.015, -4.178, -6.85], [-4.577, -10.238, -6.752], [-1.539, -10.236, -6.752], [-4.588, -7.008, -6.25], [-3.002, -0.98, -6.263], [-1.551, -7.007, -6.25], [0.035, -0.98, -6.264], [-4.562, -10.782, -5.004], [-3.028, -4.596, -5.05], [-1.524, -10.782, -5.004], [0.01, -4.596, -5.05], [-4.557, -7.505, -4.484], [-3.038, -1.377, -4.484], [-1.519, -7.505, -4.484], [0.0, -1.377, -4.484], [-4.557, -2.371, -4.196], [-3.038, -8.498, -4.196], [-1.519, -2.371, -4.196], [0.0, -8.498, -4.196], [-4.557, -4.28, -3.866], [-3.038, -10.408, -3.866], [-1.519, -4.28, -3.866], [0.0, -10.408, -3.866], [-4.557, -6.171, -3.178], [-3.038, -0.043, -3.178], [-1.519, -6.171, -3.178], [0.0, -0.043, -3.178], [-4.557, -10.242, -2.462], [-3.038, -4.115, -2.462], [-1.519, -10.242, -2.462], [0.0, -4.115, -2.462], [-4.557, -12.133, -1.775], [-3.038, -6.005, -1.775], [-1.519, -12.133, -1.775], [0.0, -6.005, -1.775], [-4.557, -1.787, -1.445], [-3.038, -7.915, -1.445], [-1.519, -1.787, -1.445], [0.0, -7.915, -1.445], [-4.557, -8.908, -1.156], [-3.038, -2.78, -1.156], [-1.519, -8.908, -1.156], [0.0, -2.78, -1.156], [-4.557, -5.652, -0.616], [-3.038, -11.78, -0.616], [-1.519, -5.652, -0.616], [0.0, -11.78, -0.616], [-4.557, -9.376, 0.616], [-3.038, -3.248, 0.616], [-1.519, -9.376, 0.616], [0.0, -3.248, 0.616], [-4.557, -6.119, 1.156], [-3.038, -12.247, 1.156], [-1.519, -6.119, 1.156], [0.0, -12.247, 1.156], [-4.557, -0.985, 1.445], [-3.038, -7.113, 1.445], [-1.519, -0.985, 1.445], [0.0, -7.113, 1.445], [-4.557, -2.894, 1.775], [-3.038, -9.022, 1.775], [-1.519, -2.894, 1.775], [0.0, -9.022, 1.775], [-4.557, -4.785, 2.462], [-3.038, -10.913, 2.462], [-1.519, -4.785, 2.462], [0.0, -10.913, 2.462], [-4.557, -8.857, 3.178], [-3.038, -2.729, 3.178], [-1.519, -8.857, 3.178], [0.0, -2.729, 3.178], [-4.557, -10.747, 3.866], [-3.038, -4.619, 3.866], [-1.519, -10.747, 3.866], [0.0, -4.619, 3.866], [-4.557, -0.401, 4.196], [-3.038, -6.529, 4.196], [-1.519, -0.401, 4.196], [0.0, -6.529, 4.196], [-4.557, -7.522, 4.484], [-3.038, -1.394, 4.484], [-1.519, -7.522, 4.484], [0.0, -1.394, 4.484], [-4.558, -4.299, 5.06], [-3.039, -10.356, 4.989], [-1.519, -4.303, 5.066], [0.001, -10.356, 4.989], [-4.558, -7.896, 6.264], [-3.037, -1.908, 6.253], [-1.519, -7.817, 6.31], [-0.002, -1.908, 6.253], [-4.558, -4.835, 6.802], [-1.52, -4.855, 6.807], [-3.045, -10.818, 6.755], [-6.07, -10.818, 6.755], [-1.52, -11.829, 6.919], [-4.558, -11.832, 6.945], [-3.043, -5.676, 7.335], [0.004, -5.676, 7.335], [-4.558, -1.387, 7.352], [-1.52, -1.37, 7.362], [-3.07, -7.657, 7.552], [-6.046, -7.657, 7.553], [-3.003, -9.564, 8.054], [-0.036, -9.564, 8.055], [-4.558, -3.48, 8.183], [-1.52, -3.456, 8.186], [-6.06, -1.293, 8.733], [-3.054, -1.295, 8.733], [-4.558, -7.576, 8.82], [-1.521, -7.622, 8.907], [-0.007, -3.07, 9.24], [-3.032, -3.072, 9.241], [-1.519, -9.62, 9.325], [-4.557, -9.268, 9.667], [-1.52, -11.417, 9.641], [-4.558, -11.164, 9.702], [-3.086, 0.063, 10.352], [-6.03, -12.192, 10.353], [-1.531, -7.418, 10.767], [-2.914, -9.145, 10.797], [-0.122, -9.152, 10.799], [-5.916, -3.668, 10.886], [-3.212, -3.668, 10.886], [-3.056, -6.342, 11.067], [-4.567, -5.218, 11.075], [0.002, -6.346, 11.067], [-6.056, -9.5, 12.782], [-3.06, -9.5, 12.789], [-1.525, -7.922, 12.914], [-1.525, -1.829, 12.926], [-2.989, -3.299, 12.897], [-0.06, -3.299, 12.9], [-4.562, -10.979, 12.93], [-1.522, -10.994, 12.966], [-4.561, -1.824, 12.998], [-4.565, -4.914, 12.952], [-3.046, -0.324, 12.97], [-0.004, -0.319, 12.97], [-4.563, -7.976, 13.052], [-1.526, -4.87, 13.086], [-0.025, -6.439, 13.05], [-3.03, -6.438, 13.051], [-1.521, -10.982, 15.019], [-4.56, -10.989, 15.024], [-4.564, -1.818, 15.063], [-1.525, -1.81, 15.057], [-3.04, -9.484, 14.992], [-1.523, -7.943, 15.055], [-4.565, -4.903, 15.034], [-4.563, -8.005, 15.069], [-0.006, -3.337, 15.01], [-3.044, -3.337, 15.01], [-1.526, -4.85, 15.091], [-0.009, -9.484, 14.993], [-3.043, -0.278, 15.024], [-0.004, -0.278, 15.025], [-0.014, -6.426, 15.082], [-3.034, -6.427, 15.083], [-1.525, -7.952, 17.164], [-1.525, -4.876, 17.162], [-1.524, -1.818, 17.153], [-1.523, -11.002, 17.137], [-4.563, -7.952, 17.16], [-4.564, -4.873, 17.163], [-4.562, -1.816, 17.143], [-4.561, -11.002, 17.142], [-3.046, -6.412, 17.145], [-3.046, -3.353, 17.135], [-3.043, -0.271, 17.116], [-3.037, -9.479, 17.143], [-0.006, -6.411, 17.146], [-0.001, -3.352, 17.133], [-0.006, -0.27, 17.116], [-0.006, -9.478, 17.146], [-0.008, -6.415, 19.259], [-0.006, -3.352, 19.236], [-0.002, -0.283, 19.226], [-0.003, -9.473, 19.24], [-3.046, -6.415, 19.259], [-3.044, -3.352, 19.236], [-3.04, -0.283, 19.226], [-3.042, -9.473, 19.239], [-1.531, -4.883, 19.233], [-1.524, -1.817, 19.241], [-1.521, -11.01, 19.234], [-1.523, -7.948, 19.26], [-4.57, -4.878, 19.271], [-4.56, -1.816, 19.22], [-4.558, -11.005, 19.243], [-4.561, -7.938, 19.239], [-4.574, -4.884, 21.337], [-4.559, -1.816, 21.306], [-4.551, -11.01, 21.308], [-4.566, -7.941, 21.359], [-1.535, -4.886, 21.337], [-1.521, -1.819, 21.307], [-1.513, -11.011, 21.308], [-1.529, -7.942, 21.357], [-0.016, -3.357, 21.345], [0.008, -0.282, 21.329], [0.006, -9.461, 21.347], [-0.025, -6.423, 21.365], [-3.049, -3.36, 21.345], [-3.033, -0.283, 21.331], [-3.036, -9.46, 21.348], [-3.061, -6.424, 21.363]]}}, {"contact_face": "(110)", "contact_strains_percent": [1.5, -3.5], "area_angstrom2": 74.5, "formula": "Ga64N53O101Ti54", "electron_barrier_eV": 0.44, "hole_barrier_eV": 3.74, "interface_energy_J_per_m2": 0.62, "rough_electron_barriers_at_the_semiconductors_upper_and_lower_faces_from_the_field_in_its_middle_eV": [0.24, 0.64], "k_mesh": [4, 2, 1], "largest_force_eV_per_angstrom": 0.069, "relaxation_settled": true, "thickest_mixed_layer_angstrom": 0.5, "contact_atoms": 107, "contact_atoms_over_3.6_angstrom_from_the_semiconductors": 63, "structure_from_the_learned_potential": {"lattice_angstrom": [[-6.077, 0.0, 0.0], [0.0, -12.256, 0.0], [-2.823, -0.544, 37.509]], "species": ["N", "N", "N", "N", "Ti", "Ti", "Ti", "Ti", "Ti", "Ti", "N", "N", "Ti", "Ti", "Ti", "Ti", "N", "N", "N", "N", "N", "N", "Ti", "Ti", "O", "N", "N", "N", "Ti", "Ti", "Ti", "Ti", "Ti", "Ti", "N", "N", "O", "O", "O", "O", "Ga", "Ga", "Ga", "Ga", "O", "O", "O", "O", "Ga", "Ga", "Ga", "Ga", "O", "O", "O", "O", "O", "O", "O", "O", "Ga", "Ga", "Ga", "Ga", "O", "O", "O", "O", "Ga", "Ga", "Ga", "Ga", "O", "O", "O", "O", "O", "O", "O", "O", "Ga", "Ga", "Ga", "Ga", "O", "O", "O", "O", "Ga", "Ga", "Ga", "Ga", "O", "O", "O", "O", "O", "O", "O", "O", "Ga", "Ga", "Ga", "Ga", "O", "O", "O", "O", "Ga", "Ga", "Ga", "Ga", "O", "O", "O", "O", "O", "O", "O", "O", "Ga", "Ga", "Ga", "Ga", "O", "O", "O", "O", "Ga", "Ga", "Ga", "Ga", "O", "O", "O", "O", "O", "O", "O", "O", "Ga", "Ga", "Ga", "Ga", "O", "O", "O", "O", "Ga", "Ga", "Ga", "Ga", "O", "O", "O", "O", "O", "O", "O", "O", "Ga", "Ga", "Ga", "Ga", "O", "O", "O", "O", "Ga", "Ga", "Ga", "Ga", "O", "O", "O", "O", "O", "O", "O", "O", "Ga", "Ga", "O", "O", "Ga", "Ga", "O", "O", "Ga", "Ga", "Ga", "Ga", "O", "O", "O", "O", "O", "O", "O", "O", "Ti", "Ti", "Ti", "Ti", "Ti", "Ti", "N", "N", "N", "N", "N", "N", "Ti", "Ti", "N", "N", "N", "N", "N", "N", "Ti", "Ti", "Ti", "Ti", "Ti", "Ti", "Ti", "Ti", "Ti", "Ti", "N", "N", "N", "N", "N", "N", "N", "N", "N", "N", "N", "N", "Ti", "Ti", "Ti", "Ti", "Ti", "Ti", "N", "N", "N", "N", "N", "N", "Ti", "Ti", "Ti", "Ti", "Ti", "Ti", "N", "N", "N", "N", "N", "N", "Ti", "Ti", "Ti", "Ti", "Ti", "Ti"], "cartesian_positions_angstrom": [[-4.77, -0.729, -15.494], [-1.738, -4.826, -15.495], [-1.733, -0.729, -15.5], [-4.777, -4.826, -15.492], [-1.733, -2.786, -15.496], [-4.771, -2.784, -15.498], [-4.777, -10.92, -15.362], [-1.738, -10.916, -15.35], [-4.78, -6.878, -15.353], [-1.743, -6.879, -15.344], [-1.732, -8.894, -15.297], [-4.77, -8.896, -15.297], [-0.246, -0.751, -14.01], [-3.225, -0.749, -14.008], [-3.256, -4.817, -13.978], [-0.233, -4.817, -13.976], [-3.25, -2.782, -13.997], [-0.198, -2.783, -13.996], [-3.272, -6.848, -13.812], [-0.231, -6.848, -13.812], [-3.257, -10.95, -13.803], [-0.203, -10.952, -13.801], [-3.238, -8.884, -13.701], [-0.225, -8.885, -13.701], [-4.775, -0.804, -12.742], [-1.736, -0.809, -12.7], [-1.748, -4.772, -12.639], [-4.786, -4.761, -12.629], [-1.728, -2.77, -12.571], [-4.765, -2.839, -12.552], [-1.711, -11.113, -12.417], [-4.747, -11.023, -12.416], [-4.799, -6.692, -12.33], [-1.762, -6.667, -12.313], [-1.715, -8.88, -12.223], [-4.754, -8.915, -12.214], [-3.33, -6.501, -10.921], [-0.284, -6.498, -10.918], [-4.605, -11.683, -10.669], [-1.566, -11.652, -10.631], [-3.136, -2.746, -10.29], [-0.113, -2.746, -10.288], [-1.584, -8.855, -10.227], [-4.621, -8.843, -10.211], [-4.639, -3.882, -9.861], [-1.602, -3.884, -9.832], [-0.064, -9.735, -9.729], [-3.109, -9.736, -9.729], [-3.09, -11.678, -9.424], [-4.474, -5.685, -9.404], [-0.044, -11.677, -9.422], [-1.434, -5.69, -9.396], [-3.092, -1.392, -8.917], [-0.053, -1.394, -8.915], [-1.583, -7.539, -8.844], [-4.621, -7.533, -8.837], [-3.016, -5.522, -8.132], [-6.052, -5.521, -8.131], [-4.594, -11.614, -8.081], [-1.555, -11.617, -8.07], [-4.569, -1.291, -7.454], [-1.531, -1.286, -7.451], [-3.033, -7.434, -7.399], [-6.071, -7.434, -7.397], [-4.555, -3.203, -7.176], [-1.517, -3.198, -7.166], [-3.051, -9.312, -7.053], [-0.012, -9.312, -7.053], [-3.034, -4.156, -6.8], [-6.074, -4.155, -6.799], [-4.57, -10.297, -6.757], [-1.532, -10.297, -6.756], [-4.55, -7.032, -6.272], [-3.048, -0.956, -6.293], [-1.512, -7.032, -6.273], [-0.005, -0.956, -6.293], [-4.559, -10.799, -5.018], [-3.038, -4.645, -5.048], [-1.521, -10.798, -5.017], [0.0, -4.645, -5.048], [-4.557, -7.505, -4.484], [-3.038, -1.377, -4.484], [-1.519, -7.505, -4.484], [0.0, -1.377, -4.484], [-4.557, -2.371, -4.196], [-3.038, -8.498, -4.196], [-1.519, -2.371, -4.196], [0.0, -8.498, -4.196], [-4.557, -4.28, -3.866], [-3.038, -10.408, -3.866], [-1.519, -4.28, -3.866], [0.0, -10.408, -3.866], [-4.557, -6.171, -3.178], [-3.038, -0.043, -3.178], [-1.519, -6.171, -3.178], [0.0, -0.043, -3.178], [-4.557, -10.242, -2.462], [-3.038, -4.115, -2.462], [-1.519, -10.242, -2.462], [0.0, -4.115, -2.462], [-4.557, -12.133, -1.775], [-3.038, -6.005, -1.775], [-1.519, -12.133, -1.775], [0.0, -6.005, -1.775], [-4.557, -1.787, -1.445], [-3.038, -7.915, -1.445], [-1.519, -1.787, -1.445], [0.0, -7.915, -1.445], [-4.557, -8.908, -1.156], [-3.038, -2.78, -1.156], [-1.519, -8.908, -1.156], [0.0, -2.78, -1.156], [-4.557, -5.652, -0.616], [-3.038, -11.78, -0.616], [-1.519, -5.652, -0.616], [0.0, -11.78, -0.616], [-4.557, -9.376, 0.616], [-3.038, -3.248, 0.616], [-1.519, -9.376, 0.616], [0.0, -3.248, 0.616], [-4.557, -6.119, 1.156], [-3.038, -12.247, 1.156], [-1.519, -6.119, 1.156], [0.0, -12.247, 1.156], [-4.557, -0.985, 1.445], [-3.038, -7.113, 1.445], [-1.519, -0.985, 1.445], [0.0, -7.113, 1.445], [-4.557, -2.894, 1.775], [-3.038, -9.022, 1.775], [-1.519, -2.894, 1.775], [0.0, -9.022, 1.775], [-4.557, -4.785, 2.462], [-3.038, -10.913, 2.462], [-1.519, -4.785, 2.462], [0.0, -10.913, 2.462], [-4.557, -8.857, 3.178], [-3.038, -2.729, 3.178], [-1.519, -8.857, 3.178], [0.0, -2.729, 3.178], [-4.557, -10.747, 3.866], [-3.038, -4.619, 3.866], [-1.519, -10.747, 3.866], [0.0, -4.619, 3.866], [-4.557, -0.401, 4.196], [-3.038, -6.529, 4.196], [-1.519, -0.401, 4.196], [0.0, -6.529, 4.196], [-4.557, -7.522, 4.484], [-3.038, -1.394, 4.484], [-1.519, -7.522, 4.484], [0.0, -1.394, 4.484], [-4.557, -4.247, 5.06], [-3.038, -10.373, 5.024], [-1.519, -4.247, 5.06], [0.0, -10.373, 5.024], [-4.557, -7.922, 6.264], [-3.039, -1.894, 6.306], [-1.519, -7.921, 6.264], [-0.0, -1.894, 6.306], [-6.075, -10.903, 6.754], [-3.037, -10.903, 6.754], [-4.555, -4.663, 6.836], [-1.517, -4.662, 6.836], [-1.518, -11.904, 7.068], [-4.556, -11.905, 7.068], [-3.036, -5.642, 7.2], [-6.075, -5.642, 7.2], [0.0, -7.559, 7.363], [-3.038, -7.559, 7.363], [-1.52, -1.546, 7.456], [-4.558, -1.546, 7.457], [-6.076, -9.494, 7.992], [-3.038, -9.494, 7.992], [-4.557, -3.392, 8.254], [-1.518, -3.391, 8.254], [-4.556, -7.44, 8.804], [-1.518, -7.44, 8.803], [0.001, -1.362, 8.974], [-3.037, -1.362, 8.974], [-1.518, -9.341, 9.312], [-4.556, -9.341, 9.312], [-1.518, -11.218, 9.594], [-4.556, -11.219, 9.594], [-6.077, -3.226, 9.687], [-3.038, -3.226, 9.687], [0.001, -5.148, 10.054], [-3.038, -5.148, 10.054], [-3.037, -12.105, 10.033], [-6.076, -12.105, 10.033], [-1.518, -6.149, 10.165], [-4.557, -6.149, 10.165], [-6.075, -9.159, 10.55], [-3.037, -9.159, 10.55], [-1.52, -2.967, 10.937], [-4.558, -2.967, 10.937], [-1.518, -7.234, 11.666], [-4.557, -7.234, 11.666], [-3.036, -11.774, 11.848], [-6.075, -11.774, 11.848], [-6.075, -8.37, 12.178], [-3.036, -8.37, 12.178], [-4.555, -3.21, 12.835], [-1.516, -3.21, 12.835], [-1.519, -11.56, 13.053], [-4.558, -11.56, 13.053], [-1.517, -5.107, 13.14], [-4.556, -5.107, 13.14], [-4.555, -9.449, 13.146], [-1.516, -9.449, 13.146], [-4.553, -1.27, 13.327], [-1.515, -1.27, 13.327], [-3.034, -5.388, 14.268], [-6.072, -5.388, 14.268], [-6.074, -3.31, 14.521], [-3.036, -3.31, 14.521], [-6.074, -11.494, 14.585], [-3.036, -11.494, 14.585], [-6.074, -7.403, 14.59], [-3.036, -7.403, 14.59], [-3.036, -1.305, 14.595], [-6.074, -1.304, 14.595], [-6.076, -9.433, 14.656], [-3.037, -9.433, 14.656], [-1.518, -7.375, 16.0], [-4.557, -7.375, 16.0], [-1.517, -3.351, 16.063], [-4.556, -3.351, 16.063], [-1.518, -11.487, 16.132], [-4.557, -11.487, 16.132], [-1.517, -9.435, 16.116], [-4.556, -9.435, 16.116], [-1.518, -5.364, 16.02], [-4.557, -5.364, 16.02], [-1.516, -1.289, 16.119], [-4.554, -1.289, 16.119], [-3.036, -11.483, 17.618], [-3.038, -7.4, 17.577], [-3.036, -3.334, 17.537], [-6.074, -11.483, 17.618], [-6.076, -7.4, 17.577], [-6.074, -3.334, 17.537], [-6.078, -5.376, 17.555], [-6.076, -1.276, 17.599], [-6.076, -9.432, 17.584], [-3.04, -5.376, 17.555], [-3.038, -1.276, 17.599], [-3.038, -9.432, 17.584], [-1.518, -9.442, 19.138], [-1.519, -5.371, 19.047], [-1.517, -1.274, 19.076], [-4.556, -9.442, 19.136], [-4.558, -5.371, 19.047], [-4.555, -1.275, 19.074], [-4.558, -3.33, 19.016], [-4.557, -11.476, 19.1], [-4.56, -7.406, 19.09], [-1.52, -3.33, 19.016], [-1.519, -11.476, 19.1], [-1.521, -7.406, 19.089], [-6.08, -7.415, 20.613], [-6.074, -3.324, 20.52], [-6.075, -11.474, 20.619], [-3.042, -7.415, 20.613], [-3.035, -3.324, 20.52], [-3.037, -11.474, 20.619], [-3.039, -1.264, 20.552], [-3.041, -9.439, 20.688], [-3.04, -5.38, 20.537], [-6.075, -1.264, 20.552], [-6.075, -9.439, 20.688], [-6.08, -5.38, 20.537]]}, "structure_relaxed_in_r2scan": {"lattice_angstrom": [[-6.077, 0.0, 0.0], [0.0, -12.256, 0.0], [-2.842, -0.571, 37.479]], "species": ["N", "N", "N", "N", "Ti", "Ti", "Ti", "Ti", "Ti", "Ti", "N", "N", "Ti", "Ti", "Ti", "Ti", "N", "N", "N", "N", "N", "N", "Ti", "Ti", "O", "N", "N", "N", "Ti", "Ti", "Ti", "Ti", "Ti", "Ti", "N", "N", "O", "O", "O", "O", "Ga", "Ga", "Ga", "Ga", "O", "O", "O", "O", "Ga", "Ga", "Ga", "Ga", "O", "O", "O", "O", "O", "O", "O", "O", "Ga", "Ga", "Ga", "Ga", "O", "O", "O", "O", "Ga", "Ga", "Ga", "Ga", "O", "O", "O", "O", "O", "O", "O", "O", "Ga", "Ga", "Ga", "Ga", "O", "O", "O", "O", "Ga", "Ga", "Ga", "Ga", "O", "O", "O", "O", "O", "O", "O", "O", "Ga", "Ga", "Ga", "Ga", "O", "O", "O", "O", "Ga", "Ga", "Ga", "Ga", "O", "O", "O", "O", "O", "O", "O", "O", "Ga", "Ga", "Ga", "Ga", "O", "O", "O", "O", "Ga", "Ga", "Ga", "Ga", "O", "O", "O", "O", "O", "O", "O", "O", "Ga", "Ga", "Ga", "Ga", "O", "O", "O", "O", "Ga", "Ga", "Ga", "Ga", "O", "O", "O", "O", "O", "O", "O", "O", "Ga", "Ga", "Ga", "Ga", "O", "O", "O", "O", "Ga", "Ga", "Ga", "Ga", "O", "O", "O", "O", "O", "O", "O", "O", "Ga", "Ga", "O", "O", "Ga", "Ga", "O", "O", "Ga", "Ga", "Ga", "Ga", "O", "O", "O", "O", "O", "O", "O", "O", "Ti", "Ti", "Ti", "Ti", "Ti", "Ti", "N", "N", "N", "N", "N", "N", "Ti", "Ti", "N", "N", "N", "N", "N", "N", "Ti", "Ti", "Ti", "Ti", "Ti", "Ti", "Ti", "Ti", "Ti", "Ti", "N", "N", "N", "N", "N", "N", "N", "N", "N", "N", "N", "N", "Ti", "Ti", "Ti", "Ti", "Ti", "Ti", "N", "N", "N", "N", "N", "N", "Ti", "Ti", "Ti", "Ti", "Ti", "Ti", "N", "N", "N", "N", "N", "N", "Ti", "Ti", "Ti", "Ti", "Ti", "Ti"], "cartesian_positions_angstrom": [[-4.751, -0.718, -15.49], [-1.717, -4.825, -15.483], [-1.713, -0.716, -15.494], [-4.755, -4.821, -15.481], [-1.714, -2.774, -15.448], [-4.752, -2.77, -15.452], [-4.758, -10.917, -15.348], [-1.718, -10.909, -15.331], [-4.758, -6.861, -15.302], [-1.721, -6.863, -15.275], [-1.711, -8.876, -15.32], [-4.75, -8.881, -15.318], [-0.233, -0.741, -13.999], [-3.2, -0.74, -13.995], [-3.24, -4.796, -13.94], [-0.208, -4.795, -13.939], [-3.227, -2.762, -13.989], [-0.182, -2.763, -13.987], [-3.245, -6.836, -13.794], [-0.209, -6.835, -13.793], [-3.236, -10.938, -13.814], [-0.182, -10.939, -13.812], [-3.218, -8.869, -13.703], [-0.202, -8.868, -13.705], [-4.759, -0.78, -12.74], [-1.72, -0.787, -12.704], [-1.727, -4.751, -12.611], [-4.765, -4.735, -12.589], [-1.705, -2.758, -12.592], [-4.742, -2.807, -12.59], [-1.688, -11.108, -12.404], [-4.725, -11.02, -12.402], [-4.767, -6.662, -12.363], [-1.732, -6.644, -12.332], [-1.694, -8.878, -12.236], [-4.732, -8.915, -12.217], [-3.3, -6.49, -10.871], [-0.271, -6.489, -10.87], [-4.59, -11.688, -10.64], [-1.551, -11.66, -10.606], [-3.128, -2.778, -10.256], [-0.085, -2.776, -10.255], [-1.569, -8.836, -10.241], [-4.607, -8.822, -10.23], [-4.631, -3.883, -9.784], [-1.592, -3.879, -9.793], [-0.05, -9.726, -9.741], [-3.095, -9.728, -9.742], [-3.077, -11.672, -9.418], [-4.46, -5.705, -9.438], [-0.032, -11.67, -9.417], [-1.424, -5.704, -9.432], [-3.075, -1.383, -8.866], [-0.042, -1.382, -8.864], [-1.578, -7.55, -8.812], [-4.615, -7.543, -8.81], [-3.016, -5.527, -8.117], [-6.058, -5.526, -8.115], [-4.585, -11.594, -8.059], [-1.545, -11.599, -8.05], [-4.572, -1.274, -7.454], [-1.534, -1.271, -7.45], [-3.039, -7.418, -7.41], [-6.079, -7.417, -7.41], [-4.556, -3.184, -7.104], [-1.518, -3.184, -7.107], [-3.051, -9.294, -7.024], [-0.012, -9.293, -7.024], [-3.036, -4.162, -6.81], [-6.075, -4.162, -6.81], [-4.569, -10.277, -6.759], [-1.531, -10.277, -6.758], [-4.556, -7.032, -6.255], [-3.05, -0.936, -6.268], [-1.517, -7.032, -6.255], [-0.006, -0.936, -6.268], [-4.559, -10.776, -5.004], [-3.038, -4.631, -5.032], [-1.521, -10.775, -5.003], [-0.0, -4.632, -5.032], [-4.557, -7.505, -4.484], [-3.038, -1.377, -4.484], [-1.519, -7.505, -4.484], [0.0, -1.377, -4.484], [-4.557, -2.371, -4.196], [-3.038, -8.498, -4.196], [-1.519, -2.371, -4.196], [0.0, -8.498, -4.196], [-4.557, -4.28, -3.866], [-3.038, -10.408, -3.866], [-1.519, -4.28, -3.866], [0.0, -10.408, -3.866], [-4.557, -6.171, -3.178], [-3.038, -0.043, -3.178], [-1.519, -6.171, -3.178], [0.0, -0.043, -3.178], [-4.557, -10.242, -2.462], [-3.038, -4.115, -2.462], [-1.519, -10.242, -2.462], [0.0, -4.115, -2.462], [-4.557, -12.133, -1.775], [-3.038, -6.005, -1.775], [-1.519, -12.133, -1.775], [0.0, -6.005, -1.775], [-4.557, -1.787, -1.445], [-3.038, -7.915, -1.445], [-1.519, -1.787, -1.445], [0.0, -7.915, -1.445], [-4.557, -8.908, -1.156], [-3.038, -2.78, -1.156], [-1.519, -8.908, -1.156], [0.0, -2.78, -1.156], [-4.557, -5.652, -0.616], [-3.038, -11.78, -0.616], [-1.519, -5.652, -0.616], [0.0, -11.78, -0.616], [-4.557, -9.376, 0.616], [-3.038, -3.248, 0.616], [-1.519, -9.376, 0.616], [0.0, -3.248, 0.616], [-4.557, -6.119, 1.156], [-3.038, -12.247, 1.156], [-1.519, -6.119, 1.156], [0.0, -12.247, 1.156], [-4.557, -0.985, 1.445], [-3.038, -7.113, 1.445], [-1.519, -0.985, 1.445], [0.0, -7.113, 1.445], [-4.557, -2.894, 1.775], [-3.038, -9.022, 1.775], [-1.519, -2.894, 1.775], [0.0, -9.022, 1.775], [-4.557, -4.785, 2.462], [-3.038, -10.913, 2.462], [-1.519, -4.785, 2.462], [0.0, -10.913, 2.462], [-4.557, -8.857, 3.178], [-3.038, -2.729, 3.178], [-1.519, -8.857, 3.178], [0.0, -2.729, 3.178], [-4.557, -10.747, 3.866], [-3.038, -4.619, 3.866], [-1.519, -10.747, 3.866], [0.0, -4.619, 3.866], [-4.557, -0.401, 4.196], [-3.038, -6.529, 4.196], [-1.519, -0.401, 4.196], [0.0, -6.529, 4.196], [-4.557, -7.522, 4.484], [-3.038, -1.394, 4.484], [-1.519, -7.522, 4.484], [0.0, -1.394, 4.484], [-4.557, -4.256, 5.038], [-3.038, -10.389, 5.011], [-1.519, -4.256, 5.038], [0.0, -10.389, 5.011], [-4.557, -7.929, 6.246], [-3.036, -1.904, 6.285], [-1.519, -7.929, 6.246], [-0.002, -1.904, 6.285], [-6.077, -10.904, 6.762], [-3.038, -10.904, 6.762], [-4.557, -4.666, 6.833], [-1.519, -4.668, 6.832], [-1.519, -11.919, 7.006], [-4.557, -11.917, 7.007], [-3.038, -5.658, 7.135], [-6.076, -5.658, 7.135], [0.0, -7.575, 7.374], [-3.038, -7.575, 7.374], [-1.519, -1.554, 7.463], [-4.557, -1.553, 7.458], [-6.076, -9.493, 7.976], [-3.038, -9.493, 7.976], [-4.557, -3.391, 8.222], [-1.519, -3.396, 8.221], [-4.557, -7.436, 8.776], [-1.519, -7.436, 8.776], [0.005, -1.363, 8.937], [-3.042, -1.363, 8.937], [-1.519, -9.344, 9.344], [-4.557, -9.344, 9.345], [-1.518, -11.233, 9.527], [-4.557, -11.234, 9.525], [-6.076, -3.222, 9.695], [-3.038, -3.222, 9.695], [0.001, -5.151, 10.002], [-3.038, -5.151, 10.002], [-3.038, -12.098, 10.018], [-6.076, -12.098, 10.018], [-1.519, -6.147, 10.16], [-4.557, -6.148, 10.161], [-6.076, -9.154, 10.525], [-3.038, -9.154, 10.525], [-1.519, -2.984, 10.911], [-4.557, -2.984, 10.911], [-1.519, -7.234, 11.636], [-4.557, -7.234, 11.638], [-3.037, -11.778, 11.809], [-6.075, -11.778, 11.809], [-6.077, -8.355, 12.194], [-3.037, -8.354, 12.195], [-4.557, -3.229, 12.863], [-1.519, -3.229, 12.863], [-1.518, -11.575, 13.054], [-4.556, -11.578, 13.051], [-1.518, -5.129, 13.12], [-4.556, -5.128, 13.122], [-4.556, -9.442, 13.127], [-1.518, -9.441, 13.126], [-4.556, -1.275, 13.303], [-1.518, -1.275, 13.302], [-3.036, -5.4, 14.253], [-6.076, -5.4, 14.253], [-6.076, -3.328, 14.511], [-3.037, -3.328, 14.511], [-6.075, -11.5, 14.552], [-3.038, -11.5, 14.552], [-6.076, -7.418, 14.569], [-3.037, -7.418, 14.569], [-3.035, -1.292, 14.56], [-6.076, -1.292, 14.56], [-6.077, -9.444, 14.621], [-3.036, -9.444, 14.621], [-1.519, -7.379, 15.971], [-4.557, -7.381, 15.97], [-1.517, -3.362, 15.998], [-4.556, -3.364, 15.999], [-1.519, -11.512, 16.084], [-4.557, -11.511, 16.086], [-1.518, -9.447, 16.089], [-4.557, -9.448, 16.088], [-1.519, -5.381, 15.988], [-4.557, -5.381, 15.992], [-1.518, -1.306, 16.085], [-4.556, -1.305, 16.084], [-3.038, -11.495, 17.602], [-3.039, -7.413, 17.545], [-3.038, -3.347, 17.522], [-6.074, -11.495, 17.602], [-6.074, -7.413, 17.546], [-6.074, -3.347, 17.522], [-6.079, -5.392, 17.554], [-6.078, -1.3, 17.591], [-6.078, -9.438, 17.552], [-3.037, -5.392, 17.554], [-3.039, -1.3, 17.591], [-3.037, -9.438, 17.552], [-1.519, -9.455, 19.11], [-1.519, -5.389, 19.035], [-1.518, -1.29, 19.05], [-4.557, -9.455, 19.109], [-4.557, -5.389, 19.035], [-4.557, -1.29, 19.047], [-4.557, -3.348, 19.004], [-4.555, -11.484, 19.05], [-4.557, -7.429, 19.045], [-1.519, -3.349, 19.001], [-1.518, -11.484, 19.04], [-1.519, -7.427, 19.04], [-6.079, -7.43, 20.578], [-6.077, -3.342, 20.498], [-6.079, -11.486, 20.584], [-3.04, -7.43, 20.578], [-3.037, -3.342, 20.498], [-3.035, -11.487, 20.584], [-3.038, -1.281, 20.499], [-3.037, -9.452, 20.64], [-3.034, -5.402, 20.498], [-6.07, -1.281, 20.501], [-6.076, -9.453, 20.641], [-6.076, -5.402, 20.498]]}}], "notes_on_the_results": {"notes": ["in cell 1 one or more of the contact's atoms have at least four O neighbours, as in their oxide, which the mixed layer's thickness can miss; the barrier is that of this reacted interface", "at electron barriers under 0.31 eV the Fermi level is inside r²SCAN's own conduction band, whose electrons may hold the barrier up", "the search could add or remove atoms at the chemical potentials given, as if from a reservoir, and the interface energy includes what that gained; had the two crystals been their only source, with pure elements left over, the same cells would give 1.77 J/m², or less if those elements reacted in turn", "the valence edge is the highest level on the k-mesh, without spin–orbit coupling, so the gap and the hole barrier may be a little over this method's converged values"]}, "run_times": ["structure search with the learned potential PET-MAD, 6 runs (265 to 292 atoms): 1,065 to 1,379 s each on 16 vCPUs (AMD EPYC, Intel Xeon).", "r²SCAN relaxation, 2 runs (272 atoms): 600 to 614 s each on 16 vCPUs (AMD EPYC, Intel Xeon).", "r²SCAN single point (272 atoms): 1,132 s on 16 vCPUs (AMD EPYC).", "r²SCAN single point (272 atoms): 230 s on 16 vCPUs (AMD EPYC)."]}